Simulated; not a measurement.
{"formula": "BaPtSb2", "space_group": "Cmcm", "property": "electric field gradients and quadrupole couplings", "method": {"name": "r²SCAN+rVV10", "program": "dft", "known_error": "These runs use's own PAW data, which differ from the ground state's."}, "notes": ["The gradients are for atoms at rest. Vzz is the tensor's principal value of largest size. A coupling is the size of eQVzz/h, for the isotope's tabulated quadrupole moment Q (Stone, IAEA, INDC(NDS)-0833, 2021). A site's number counts its element's sites in the structure's order.", "Spin–orbit coupling is left out, which can move the gradients at and beside Pt and Sb. In our tests it moved some heavy elements' by next to nothing, and Bi's in Bi₂Se₃ by over half.", "We haven't compared a gradient at Pt with measurement, so the known error doesn't cover it."], "caution": "Some of these results are doubtful; see the notes after them.", "structure": {"cell": {"a": 4.872, "b": 18.356, "c": 4.978}, "sites": [["Ba", "4c", 0, 0.1063, 0.25], ["Pt", "4c", 0, 0.3115, 0.25], ["Sb", "4c", 0, 0.4574, 0.25], ["Sb", "4c", 0, 0.7482, 0.25]], "relaxed_in": "r²SCAN+rVV10", "starting_structure": "a calculated one, made by putting other elements into a structure from the Materials Project or the Crystallography Open Database and relaxing it with the learned potential PET-OMat"}, "values": {"sites": {"Ba": {"Vzz_1e21_V_per_m2": -0.34, "asymmetry": 0.6, "isotope": "137Ba", "quadrupole_coupling_size_MHz": 1.97, "highest_NQR_line_MHz": 1.04}, "Pt": {"Vzz_1e21_V_per_m2": 3.02, "asymmetry": 0.21, "Vzz_axis": "along c"}, "Sb1": {"Vzz_1e21_V_per_m2": 32.3, "asymmetry": 0.94, "isotope": "121Sb", "quadrupole_coupling_size_MHz": 424, "highest_NQR_line_MHz": 113}, "Sb2": {"Vzz_1e21_V_per_m2": -17.1, "asymmetry": 0.09, "isotope": "121Sb", "quadrupole_coupling_size_MHz": 225, "highest_NQR_line_MHz": 67.2}}}, "ground_state": {"method": "r²SCAN+rVV10", "program": "dft", "energy_above_hull_meV_per_atom": 0, "magnetic_order": "none"}, "notes_on_the_results": {"notes": ["By Löwdin's projections in the DFT code, Pt's d orbitals hold 9.07 electrons, and dxy + dx²−y² − (dxz + dyz)/2 − dz² is +0.06, with z along the axis of Vzz. These counts move charge from anions to cations, so they compare only between sites with like neighbours, and to about 0.03 electron. A positive imbalance makes Vzz more positive, but uneven p orbitals, which aren't counted, often outweigh it.", "The gradient at Pt is what is left of large parts that cancel.", "At Ba, Sb1 and Sb2, a coarser mesh of k-points may change the gradient by up to a quarter, or by 0.04 × 10²¹ V/m² where it is small.", "Where the asymmetry is near 1, Vzz's sign and axis say little."]}, "run_times": {"this_property": ["r²SCAN+rVV10 single point with electric field gradients (8 atoms, 1,944 k-points): 3.5 min on 4 vCPUs (Intel Xeon).", "r²SCAN+rVV10 single point with electric field gradients on a coarser k-mesh as a check (8 atoms, 972 k-points): 57 s on 4 vCPUs (Intel Xeon).", "r²SCAN+rVV10 single point (8 atoms, 400 k-points): 13 s on 16 vCPUs (AMD EPYC).", "Together these used 21 vCPU-minutes."]}}